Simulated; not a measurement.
{"formula": "C8H5FeNO2S", "space_group": "P2_1/m", "property": "relaxed structure and formation energy", "method": {"name": "r²SCAN+rVV10", "program": "dft", "known_error": "On molecular and organic crystals with hydrogen in our tests, none with a Hubbard U, it put 14 formation energies 0.1 eV per atom below their measured enthalpies, and made volumes 5% too small, on average. Its competing phases and elements may have used any of our builds. Put on one zero, their energies agreed within 0.13 meV per atom in nine of ten, but about one magnetic run in fifty ended in another state."}, "notes": ["The hull is built from a list of measured and predicted phases of these elements, in the same method. Most of those were relaxed by a learned potential and then loosely by DFT, which in a few left the potential's cell as it was.", "In our tests the cohesive energies of 22 transition metals missed by 0.4 eV per atom on average, and a compound carries its elements' errors in proportion.", "The formation energy leaves out zero-point energy, which matters with so much hydrogen.", "The cohesive energy is relative to free atoms, and not to free molecules.", "An organic compound can lie far above the hull and still keep, since its bonds change only over high barriers.", "The groups are judged by their atoms' distances, and leave out bonds to metals.", "A label such as H1 counts that element's sites, in the structure's order.", "Our list of phases has no other structure of this formula, so none was compared.", "In a crystal of molecules, the gap in r²SCAN+rVV10 was typically 35 to 45% narrower than by G₀W₀ in our tests."], "structure": {"cell": {"a": 6.196, "b": 8.759, "c": 7.811, "beta": 91.02}, "sites": [["N", "2e", 0.082, 0.25, 0.0551], ["H", "2e", 0.6378, 0.25, 0.1079], ["H", "4f", 0.303, 0.596, 0.4191], ["H", "4f", 0.3419, 0.5012, 0.0937], ["Fe", "2e", 0.9413, 0.25, 0.8368], ["C", "2e", 0.1695, 0.25, 0.1896], ["C", "2e", 0.6443, 0.25, 0.9697], ["C", "4f", 0.1024, 0.1003, 0.7603], ["C", "4f", 0.3188, 0.6692, 0.3088], ["C", "4f", 0.3404, 0.6186, 0.1352], ["O", "4f", 0.2024, -0.0002, 0.712], ["S", "2e", 0.2938, 0.25, 0.3732]], "relaxed_in": "r²SCAN+rVV10", "before_relaxation": {"source": "a measured one from the Crystallography Open Database", "space_group": "P2_1/m", "cell": {"a": 6.324, "b": 8.908, "c": 7.847, "beta": 91.68}, "sites": [["N", "2e", 0.0857, 0.25, 0.0481], ["H", "2e", 0.6404, 0.25, 0.0969], ["H", "4f", 0.3248, 0.6042, 0.4106], ["H", "4f", 0.3455, 0.514, 0.0948], ["Fe", "2e", 0.9326, 0.25, 0.8323], ["C", "2e", 0.1746, 0.25, 0.1793], ["C", "2e", 0.6493, 0.25, 0.9699], ["C", "4f", 0.0916, 0.0996, 0.75], ["C", "4f", 0.3288, 0.6702, 0.3076], ["C", "4f", 0.341, 0.6206, 0.1345], ["O", "4f", 0.1864, 0.0026, 0.7], ["S", "2e", 0.3062, 0.25, 0.3619]]}}, "values": {"formation_energy_eV_per_atom": -0.14, "energy_above_hull_meV_per_atom": 332, "cohesive_energy_eV_per_atom": 5.24, "band_gap_eV": 2.55, "gap_is_direct": false, "least_direct_gap_eV": 2.58, "density_g_per_cm3": 1.84, "volume_Å3_per_atom": 11.77, "magnetic_order": "none", "covalent_groups_of_non_metals_per_formula_unit": {"CNS": 1, "C5H5": 1, "CO": 2}, "dimensions_of_bonding": 0, "is_polar": false, "nearest_neighbours_Å": {"H–C": 1.08, "C–O": 1.14, "N–C": 1.17, "C–S": 1.62, "Fe–C": 1.76}, "neighbours": {"N": "1 C at 1.17 Å and 1 Fe at 1.90 Å (C–N–Fe 180°)", "H1, H2 and H3": "1 C at 1.08 Å", "Fe": "7 C (2 at 1.76 and 5 at 2.08 to 2.13 Å) and 1 N at 1.90 Å", "C1": "1 N at 1.17 Å and 1 S at 1.62 Å (N–C–S 179°)", "C2, C4 and C5": "1 H at 1.08 Å, 2 C at 1.42 to 1.43 Å (C–C–C 108 to 109°) and 1 Fe at 2.08 to 2.13 Å", "C3": "1 O at 1.14 Å and 1 Fe at 1.76 Å (O–C–Fe 178°)", "O": "1 C at 1.14 Å", "S": "1 C at 1.62 Å"}, "lowest_mixture_of_other_formulas": [{"formula": "C", "share_of_atoms": 0.431}, {"formula": "(NH4)2CO3·H2O", "space_group": "Pnma", "share_of_atoms": 0.236, "formation_energy_eV_per_atom": -0.855, "structure_is_from": "OQMD"}, {"formula": "NH4FeS2", "space_group": "C2/m", "share_of_atoms": 0.222, "formation_energy_eV_per_atom": -0.474, "structure_is_from": "our own calculations"}, {"formula": "Fe2O3", "space_group": "R-3c", "share_of_atoms": 0.069, "formation_energy_eV_per_atom": -1.735, "structure_is_from": "the Materials Project"}, {"formula": "H2O", "space_group": "R-3", "share_of_atoms": 0.042, "formation_energy_eV_per_atom": -1.067, "structure_is_from": "the Materials Project"}], "energy_above_that_mixture_meV_per_atom": 332}, "measured": ["Measured at 100 K: a = 6.324 Å, b = 8.908 Å, c = 7.847 Å and β = 91.68° (Poh et al., RSC Adv., 2016; COD 7224190). The relaxed volume is 4.1% smaller. In the measured cell, the relaxed fractional coordinates put every atom within 0.18 Å of its measured place.", "Measured: volume 12.27 Å³/atom (100 K, diffraction)."], "notes_on_the_results": {"notes": ["DFT reaches this structure both by itself and after a learned potential has taken the relaxation's first steps. No distortion of lower symmetry was looked for, except any that an order of spins or orbitals brings, so the crystal may be unstable against one.", "The strongest bonds, judged by their lengths, form separate FeC₈O₂NH₅S groups, and the shortest contact between those is H–H at 2.47 Å. Between atoms other than H it is C–O at 3.23 Å.", "The formation energy is relative to N₂ molecules, H₂ molecules, ferromagnetic bcc Fe, graphite, O₂ molecules and orthorhombic S₈.", "No moments survive from a start with parallel spins.", "The band gap is indirect, from the zone-boundary point k = (0.5, 0, −0.5) to a point near k = (0.17, 0, −0.2). The least direct gap lies at the zone-boundary point k = (0.5, 0, −0.5). Here k is in the reciprocal axes of the conventional cell."]}, "run_times": {"relaxation_and_ground_state": ["The learned potential PET-OMat, first guess at the structure, which DFT may not use (36 atoms): 20 s on 4 vCPUs (AMD EPYC).", "r²SCAN+rVV10 single point, 2 runs (36 atoms, 24 k-points, spin-polarised): 12 to 13 s each on 16 vCPUs (AMD EPYC).", "r²SCAN+rVV10 relaxation, 5 runs (36 atoms): from 10 s (24 k-points, 2 steps) to 29 s (24 k-points, 14 steps) on 16 vCPUs (AMD EPYC), summing to 80 s.", "r²SCAN+rVV10 single point with band energies, 3 runs (36 atoms, 24 k-points): from 8 s (bands at 10 k-points) to 16 s (bands at 76 k-points) on 16 vCPUs (AMD EPYC), summing to 35 s.", "Together these used 39 vCPU-minutes."]}}